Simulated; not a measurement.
{"formula": "V2S", "space_group": "P4/nmm", "property": "phonon-limited electrical resistivity", "method": {"name": "An attempt at harmonic phonons and their coupling to each spin's electrons by linear response in PBEsol, without spin–orbit coupling", "program": "dft", "known_error": "It leaves out magnons and disorder of the spins, and in our tests it gave 0.24 to 0.79 times the measured resistivities of seven magnets that are ordered at 300 K, and Fe's current a polarisation of 21%, against 77% measured in a film (arXiv:2412.20531)."}, "notes": ["It's in PBEsol since we don't run r²SCAN's linear response on magnets."], "caution": "The crystal's structure or ground state is in some doubt; see the notes after the results.", "structure": {"origin_choice": 2, "cell": {"a": 3.075, "c": 9.043}, "sites": [["V", "2c", 0.25, 0.25, 0.0757], ["V", "2c", 0.25, 0.25, 0.7545], ["S", "2c", 0.25, 0.25, 0.3511]], "relaxed_in": "r²SCAN+rVV10", "starting_structure": "a guess, made by putting other elements into a structure that a learned potential had relaxed, and scaling its cell"}, "values": {"resistivity_300K_microohm_cm": null}, "ground_state": {"method": "r²SCAN+rVV10", "program": "dft", "energy_above_hull_meV_per_atom": 151, "magnetic_order": "antiferromagnetic", "kind_of_order_is_decided_in_this_method": false}, "notes_on_the_results": {"notes": ["No value is given. PBEsol loses its moments, so the response would be of another state than the ground state's. Either state may be the real one.", "The remaining notes are on the crystal's structure and ground state.", "The magnetic order is undecided, since the lowest states are too close to rank with confidence. DFT often gives a metal weak moments that the real one lacks, so this one's may not be real."]}, "run_times": {"this_property": ["PBEsol single point (12 atoms, 64 k-points, spin-polarised): 4 s on 4 vCPUs (AMD EPYC).", "PBEsol relaxation (12 atoms, 242 k-points, 9 steps): 23 s on 4 vCPUs (AMD EPYC).", "PBEsol relaxation, 2 runs (12 atoms, 512 k-points): 8 s (spin-polarised, 2 steps) and 9 s (4 steps) on 16 vCPUs (AMD EPYC).", "Together these used 6.3 vCPU-minutes."]}}